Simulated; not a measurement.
{"property": "how strain changes a point defect's energies", "host": "θ-phase CuAl2", "formula": "CuAl2", "defect": "Au on a site of Cu", "symbol": "Au_Cu", "method": "Plane-wave PAW DFT, in a supercell of 96 sites with 6×6×6 k-points, Methfessel–Paxton smearing of 0.2 eV and the defect's own symmetry, at 0 K and without vibrations, dispersion or spin–orbit coupling. It started on that site and was rattled and relaxed, and no other site was searched. PBEsol relaxed the atoms to 0.005 eV/Å without strain, and to 0.01 at each strain of the series. r²SCAN and RPBE each moved the atoms again, without strain. Each method has its own lattice and elastic constants, and its cutoff's middle is 390 eV in PBEsol, 450 eV in r²SCAN and 390 eV in RPBE. Each relaxed cell was searched for lower electronic states of that symmetry. A strained one starts from the unstrained structure and magnetic order, so another form may come lower under strain. Dipoles come from the stress less the perfect supercell's, averaged over the defect's own symmetry.", "known_error": "On about 4×4×4 k-points the main method (PBEsol, or RPBE in Fe, Co and Ni) missed 63 measured volumes of solutes and vacancies in elemental metals by just over 25% of their mean size on average, with every clear sign right, which narrowly fails a mark that was set beforehand. It was worst in iron and for both vacancies that were checked, whose contractions came out about twice the measured ones. No compound was checked. The series' departures from straight lines depend on the k-mesh, and are unsure.", "definitions": "Strain and stress are positive in tension. The conventional cell's a lies along x and its b in the plane of x and y, and tensors are listed as xx, yy, zz, yz, xz and xy. The elastic dipole is minus the formation energy's slope in the strain, with the atoms' chemical potentials fixed. The relaxation volume is that energy's slope in the pressure, where 1 Å³ is 6.24 meV/GPa. It's the crystal's change of volume at a fixed number of sites. An atom's listed neighbours are only its nearest, and may leave out bonds that are over about a tenth longer. Under biaxial strain the crystal is a film on the named plane with a free face, and under uniaxial stress a bar along the named direction with free sides, both by linear elasticity.", "notes": ["In this host the slopes under biaxial strain or uniaxial stress may depend on the k-mesh. In three of eight repeats on a finer k-mesh in non-cubic metals, a single defect's slope under biaxial strain or uniaxial stress moved by 12 to 17%, while its volume held."], "host_crystal": {"space_group": "I4/mcm", "a_b_c_Å": {"PBEsol": [5.999, 5.999, 4.818], "r²SCAN": [6.001, 6.001, 4.8], "RPBE": [6.107, 6.107, 4.913]}, "volume_per_atom_Å3": {"PBEsol": 14.45, "r²SCAN": 14.4, "RPBE": 15.27}, "bulk_modulus_GPa": {"PBEsol": 109, "r²SCAN": 114, "RPBE": 94}, "elastic_constants_in_PBEsol_GPa": {"C11": 186, "C12": 78, "C13": 65, "C33": 194, "C44": 33, "C66": 54}}, "structure_in_PBEsol": {"point_group_within_0.04_Å": "422", "in_words": "One Au has 2 Cu at 2.49 Å and 8 Al at 2.64 Å, and lies on a site of Cu, which in the perfect crystal has 10 neighbours at a mean 2.53 Å.", "nearest_atoms_Å": ["Au 0.00 0.00 0.00", "Cu 0.00 0.00 2.49", "Cu 0.00 0.00 -2.49", "Al 2.11 -0.97 1.25", "Al 2.11 0.97 -1.25", "Al 0.97 2.11 1.25", "Al -2.11 0.97 1.25", "Al -0.97 -2.11 1.25", "Al 0.97 -2.11 -1.25", "Al -0.97 2.11 -1.25", "Al -2.11 -0.97 -1.25"]}, "Bader_charges_and_volumes_in_PBEsol": "Au -2.81 e and 28.3 Å³; the perfect host's Al +0.90 e and 11.9 Å³; the perfect host's Cu -1.81 e and 19.5 Å³", "elastic_dipole_eV": {"PBEsol": [5.3, 5.3, 7.4, 0.0, 0.0, 0.0], "r²SCAN": [5.7, 5.7, 8.0, 0.0, 0.0, 0.0], "RPBE": [4.6, 4.6, 6.6, 0.0, 0.0, 0.0]}, "relaxation_volume_Å3": {"PBEsol": 8.8, "r²SCAN": 9.2, "RPBE": 9.0}, "slopes_of_the_formation_energy": {"meV_per_%_of_biaxial_strain": {"(0 0 1)": {"PBEsol": -56, "r²SCAN": -59, "RPBE": -50}}, "meV_per_%_of_strain_under_uniaxial_stress": {"[1 0 0]": {"PBEsol": -18, "r²SCAN": -19, "RPBE": -16}}}, "agreement_of_the_methods": "Each of the defect's volumes and slopes has 3 methods. Of the 3 that aren't close to zero, they agree on every sign, and their range is a median 15% of the largest size.", "series_in_PBEsol": {"hydrostatic_pressure": {"volume_change_%": [-1.5, 0.0, 1.5], "pressure_GPa": [1.69, 0.0, -1.58], "defect": {"change_in_formation_energy_meV": [93, 0, -87], "mean_distance_from_Au_to_its_2_nearest_Cu_Å": [2.475, 2.488, 2.501]}}, "biaxial_strain_on_(0 0 1)": {"strain_%": [-2.0, -1.0, 0.0, 1.0, 2.0], "stress_GPa": [-4.53, -2.26, 0.0, 2.13, 4.16], "volume_change_per_unit_strain": 1.33, "defect": {"change_in_formation_energy_meV": [129, 60, 0, -52, -95], "mean_distance_from_Au_to_its_2_nearest_Cu_Å": [2.515, 2.502, 2.488, 2.474, 2.459]}}, "uniaxial_stress_along_[1 0 0]": {"strain_%": [-1.0, 0.0, 1.0], "stress_GPa": [-1.43, 0.0, 1.45], "volume_change_per_unit_strain": 0.44, "defect": {"change_in_formation_energy_meV": [19, 0, -17], "mean_distance_from_Au_to_its_2_nearest_Cu_Å": [2.492, 2.488, 2.483]}}}, "run_times": ["PBEsol relaxation, in the DFT code (96 atoms): 88 s on 32 vCPUs (Intel Xeon).", "PBEsol relaxation and search for lower states of the perfect supercell, in the DFT code (96 atoms): 37 s on 32 vCPUs (AMD EPYC).", "PBEsol relaxation and search for lower states, in the DFT code (96 atoms): 234 s on 32 vCPUs (Intel Xeon).", "PBEsol relaxations and searches for lower states under strain of the perfect supercell, in the DFT code, 3 runs (96 atoms): 70 to 139 s each on 32 vCPUs (AMD EPYC).", "PBEsol relaxations and searches for lower states under strain, in the DFT code, 3 runs (96 atoms): 416 to 667 s each on 32 vCPUs (AMD EPYC 9755, Intel Xeon).", "r²SCAN relaxation and search for lower states of the perfect supercell, in the DFT code (96 atoms): 51 s on 32 vCPUs (AMD EPYC).", "r²SCAN relaxation and search for lower states, in the DFT code (96 atoms): 1,057 s on 32 vCPUs (Intel Xeon).", "RPBE relaxation and search for lower states of the perfect supercell, in the DFT code (96 atoms): 33 s on 32 vCPUs (AMD EPYC).", "RPBE relaxation and search for lower states, in the DFT code (96 atoms): 195 s on 32 vCPUs (AMD EPYC 9755)."]}